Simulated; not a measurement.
{"subject": "a clean grain boundary", "material": "Ta (bcc)", "boundary": "Σ11 (332)[1-10] symmetric tilt boundary", "method": "Plane-wave PAW DFT in our DFT code, at 0 K, without vibrations or spin–orbit coupling. The cell is a periodic bicrystal of 40 atoms, with two equivalent boundaries about 14 Å apart. r²SCAN relaxed its atoms (to 0.01 eV/Å, from a shaken start in place of the program's test for saddles) and its third vector, with the other two held at r²SCAN's bulk lattice. The boundary's energy is the bicrystal's excess over the perfect crystal, on the same k-points in the plane. The work of separation is the energy to part one boundary into two faces in the same repeat, so it has no plastic work and no larger reconstruction. The faces are as the cut leaves them, and may keep part of the boundary. r²SCAN relaxed the faces on a coarser mesh, and their energy is on the bicrystal's. The values in PBEsol and RPBE are single points on r²SCAN's structures, scaled evenly to each method's own bulk volume. The bicrystal's mesh has 128 k-points, a Gaussian smearing of 0.15 eV is extrapolated to none, and the smooth cutoff's middle is 450 eV in r²SCAN, 450 eV in PBEsol and 450 eV in RPBE. The search for lower electronic states was on for these energies.", "search": "Potentials only proposed the structures. 11,610 trials, many with annealing, varied the grains' slide and the boundary's number of atoms, in repeats of up to 3 coincidence cells. Most ran on the learned potential NEP89, and the learned potential PET-MAD ranked the best. The first two searches, which were independent, ended on the same energy. r²SCAN relaxed 2 candidates, and this is the lowest that ended soundly, or the simplest within 0.003 J/m² plus 0.7% of it. The cut is the weakest that the potential found among 18 flat and wavy ones.", "lab_check": "This sort missed its lab check, of clean boundaries in metals. The median of three of our higher-energy boundaries stood for a polycrystal. The energies were measured hot, and ours are at 0 K. Works of separation are unchecked.", "our_tests": "These are of samples from all our crystals. Of 62 boundaries searched again, about three times as long and from other seeds, 4 fell by 3 to 5% in energy and no other by over 1%. In 30, grains 1.7 times as thick changed the energy by 1.3% on average (at most 6.5%), and the excess volume by 0.03 Å (10% of its mean). Relaxing 13 again, with no symmetry and the program's own tolerances and test for saddles, left 12 within 0.5%, while one grain of the other transformed. On six, VASP's r²SCAN was within 3% of our DFT code's in the work of separation, and in the energy within 4%, or 0.003 J/m² for a twin of 0.02.", "geometry": {"relation": "The upper grain is the lower one turned by 180° about the boundary's normal.", "disorientation_deg": 50.5, "lower_grain's_directions": {"x": "[1-10]", "y": "[11-3]"}, "r²SCAN_lattice_constants_A": [3.305, 3.305, 3.305], "in_series": ["symmetric tilt about [1-10], at 129.5° (the tilt angle, which is 0° on (001))", "the misorientation of the (113) twin, on other planes through [1-10], at 90.0° (the plane's inclination to (113))"]}, "boundary_energy_J_m2": {"r²SCAN": 1.245, "PBEsol": 1.274, "RPBE": 1.163}, "work_of_separation_J_m2": {"r²SCAN": 4.55, "PBEsol": 4.63, "RPBE": 3.89}, "agreement": "The methods agree on the sign of the boundary's energy, and span 9% of r²SCAN's value. The methods agree on the sign of the work of separation, and span 16% of r²SCAN's value.", "r²SCAN_form": {"about": "A bond joins atoms within 3.99 Å. An atom is disturbed if its nearest shells, of twelve or more atoms, lie, as a root mean square, over a tenth of the shortest bond from their places in either grain. A hole's radius is the distance from its middle to the nearest nucleus. Counts are for one boundary.", "excess_volume_A3_per_A2": 0.1, "repeat_in_coincidence_cells": 1, "repeat's_area_A2": 25.6, "the_boundary's_plane_is": "a glide plane", "disturbed_atoms_per_nm2": 23.4, "net_bonds_missing_per_nm2": 0.0, "bonds_cut_in_separation_per_nm2": 62.5, "shortest_distances_A": {"bicrystal": {"Ta–Ta": 2.62}, "bulk": {"Ta–Ta": 2.86}}, "roomiest_hole's_radius_A": {"bicrystal": 2.01, "bulk": 1.85}}, "r²SCAN_sites": {"about": "The 6 most disturbed of the boundary's unlike sites, and then the bulk's.", "columns": ["element", "height_over_the_boundary_A", "in_each_repeat", "bonds", "shortest_bond_A", "mean_bond_A", "voronoi_volume_A3", "bader_charge_e"], "rows": [["Ta", 0.67, 2, 12, 2.62, 2.93, 17.3, -0.21], ["Ta", 0.79, 2, 16, 2.83, 3.22, 19.7, 0.12], ["Ta", 1.94, 2, 14, 2.62, 3.09, 17.7, -0.11], ["Ta", 2.43, 2, 14, 2.85, 3.08, 18.9, 0.12], ["Ta", 3.29, 2, 14, 2.67, 3.06, 17.7, -0.05], ["Ta", 3.9, 2, 14, 2.85, 3.07, 18.5, 0.08], ["Ta", "bulk", null, 14, 2.86, 3.05, 18.0, 0.0]]}, "r²SCAN_structure": {"about": "The relaxed bicrystal, in Cartesian Å. One boundary lies at z = 14.19, and the other at about 0.", "cell": [[4.674, 0.0, 0.0], [0.0, 5.48, 0.0], [0.0, 0.0, 28.386]], "atoms": ["Ta 1.17 1.89 0.67", "Ta 3.51 0.30 0.79", "Ta 1.17 4.37 1.94", "Ta 3.51 2.82 2.43", "Ta 1.17 1.37 3.29", "Ta 3.51 5.34 3.90", "Ta 1.17 3.86 4.65", "Ta 3.51 2.37 5.34", "Ta 1.17 0.87 6.04", "Ta 3.51 4.86 6.75", "Ta 1.17 3.36 7.44", "Ta 3.51 1.87 8.15", "Ta 1.17 0.37 8.85", "Ta 3.51 4.36 9.55", "Ta 1.17 2.88 10.29", "Ta 3.51 1.37 10.91", "Ta 1.17 5.40 11.76", "Ta 3.51 3.85 12.26", "Ta 1.17 2.44 13.41", "Ta 3.51 0.85 13.53", "Ta 3.51 3.59 14.86", "Ta 1.17 5.18 14.98", "Ta 3.51 1.11 16.13", "Ta 1.17 2.66 16.63", "Ta 3.51 4.11 17.48", "Ta 1.17 0.14 18.09", "Ta 3.51 1.62 18.84", "Ta 1.17 3.11 19.54", "Ta 3.51 4.61 20.24", "Ta 1.17 0.62 20.94", "Ta 3.51 2.12 21.63", "Ta 1.17 3.61 22.34", "Ta 3.51 5.11 23.04", "Ta 1.17 1.12 23.74", "Ta 3.51 2.60 24.48", "Ta 1.17 4.11 25.10", "Ta 3.51 0.08 25.95", "Ta 1.17 1.63 26.45", "Ta 3.51 3.04 27.60", "Ta 1.17 4.63 27.72"]}, "run_times": ["search for the boundary's low forms, on the learned potential NEP89 (in LAMMPS) and the learned potential PET-MAD, 2 runs: 1,220 to 1,303 s each on 16 vCPUs (AMD EPYC, Intel Xeon).", "r²SCAN relaxation of the bulk, in our DFT code (1 atoms): 16 s on 16 vCPUs (AMD EPYC).", "r²SCAN relaxation of one form of the boundary, with single points of it and of the perfect crystal, in our DFT code, 2 runs (38 to 40 atoms): 147 to 157 s each on 16 vCPUs (AMD EPYC).", "search for the boundary's lowest vacancy and self-interstitial, on the search's potentials (160 atoms): 148 s on 16 vCPUs (AMD EPYC).", "r²SCAN relaxation of the boundary's supercell, in our DFT code, 2 runs (160 atoms): 116 to 561 s each on 16 vCPUs (AMD EPYC).", "search for the weakest cut, on the learned potential PET-MAD (40 atoms): 40 s on 16 vCPUs (AMD EPYC).", "r²SCAN relaxation and single point of the cleaved cell, in our DFT code (40 atoms): 1,101 s on 16 vCPUs (AMD EPYC).", "r²SCAN single points of the bicrystal and the perfect crystal, in our DFT code (40 atoms): 447 s on 16 vCPUs (AMD EPYC).", "PBEsol relaxation of the bulk, in our DFT code (1 atoms): 15 s on 16 vCPUs (AMD EPYC).", "PBEsol single points of the bicrystal and the perfect crystal, in our DFT code (40 atoms): 175 s on 16 vCPUs (AMD EPYC).", "PBEsol single point of the cleaved cell, in our DFT code (40 atoms): 397 s on 16 vCPUs (AMD EPYC).", "RPBE relaxation of the bulk, in our DFT code (1 atoms): 19 s on 16 vCPUs (AMD EPYC).", "RPBE single points of the bicrystal and the perfect crystal, in our DFT code (40 atoms): 175 s on 16 vCPUs (AMD EPYC).", "RPBE single point of the cleaved cell, in our DFT code (40 atoms): 416 s on 16 vCPUs (AMD EPYC)."]}